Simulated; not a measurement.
{"formula": "NiCo8S8", "space_group": "Fm-3m", "property": "relaxed structure and formation energy", "method": {"name": "r²SCAN", "program": "dft", "known_error": "On magnetic metals in our tests, it missed measured formation enthalpies by 0.08 eV per atom and volumes by 2% on average. Its competing phases and elements may have used any of our builds. Put on one zero, their energies agreed within 0.13 meV per atom in nine of ten, but about one magnetic run in fifty ended in another state."}, "notes": ["A learned potential took the relaxation's first steps, and DFT finished it. No distortion of lower symmetry was looked for, except any that an order of spins or orbitals brings, so the crystal may be unstable against one.", "The hull is built from a list of measured and predicted phases of these elements, in the same method. Most of those were relaxed by a learned potential and then loosely by DFT, which in a few left the potential's cell as it was.", "In our tests the cohesive energies of 22 transition metals missed by 0.4 eV per atom on average, and a compound carries its elements' errors in proportion.", "The states at the Fermi level are averaged over about 0.1 eV.", "A label such as S1 counts that element's sites, in the structure's order.", "Our list of phases has no other structure of this formula, so none was compared."], "caution": "Some of these results are doubtful; see the notes after them.", "values": {"formation_energy_eV_per_atom": -0.418, "energy_above_hull_meV_per_atom": 65, "cohesive_energy_eV_per_atom": 4.31, "band_gap_eV": 0.0, "states_at_fermi_level_per_eV_per_atom": 0.4, "unenhanced_sommerfeld_coefficient_mJ_per_K2_per_mol_of_atoms": 0.94, "density_g_per_cm3": 5.53, "volume_Å3_per_atom": 13.89, "magnetic_order": "antiferromagnetic", "kind_of_order_is_decided_in_this_method": false, "net_moment_μB_per_formula_unit": 0.0, "dimensions_of_bonding": 3, "is_polar": false, "nearest_neighbours_Å": {"Co–S": 2.1, "Ni–S": 2.38}, "neighbours": {"Ni": "6 S at 2.38 Å [NiS₆ octahedron]", "Co": "4 S (1 at 2.10 and 3 at 2.17 Å) and 3 Co at 2.48 Å [CoS₄ tetrahedron]", "S1": "4 Co at 2.10 Å", "S2": "4 Co at 2.17 Å and 1 Ni at 2.38 Å"}, "lowest_mixture_of_other_formulas": [{"formula": "CoS", "space_group": "F-43m", "share_of_atoms": 0.877, "formation_energy_eV_per_atom": -0.51, "structure_is_from": "our own calculations"}, {"formula": "Ni3S2", "space_group": "R32", "share_of_atoms": 0.08, "formation_energy_eV_per_atom": -0.432, "structure_is_from": "the Materials Project"}, {"formula": "Co3Ni", "space_group": "P6_3/mmc", "share_of_atoms": 0.043, "formation_energy_eV_per_atom": -0.021, "structure_is_from": "the Materials Project"}], "energy_above_that_mixture_meV_per_atom": 65}, "structure": {"cell": {"a": 9.811}, "sites": [["Ni", "4a", 0, 0, 0], ["Co", "32f", 0.3737, 0.3737, 0.3737], ["S", "8c", 0.25, 0.25, 0.25], ["S", "24e", 0.2427, 0, 0]], "relaxed_in": "r²SCAN", "before_relaxation": {"source": "a calculated one from the Open Quantum Materials Database", "space_group": "Fm-3m", "cell": {"a": 9.858}, "sites": [["Ni", "4a", 0, 0, 0], ["Co", "32f", 0.3732, 0.3732, 0.3732], ["S", "8c", 0.25, 0.25, 0.25], ["S", "24e", 0.2425, 0, 0]]}}, "notes_on_the_results": {"notes": ["Through its 6 S, Ni shares corners with 24 Co. Through its 4 S, Co shares edges with 3 Co, and corners with 3 Ni and 6 Co (Co–S–Co 108 to 109°).", "The formation energy is relative to ferromagnetic fcc Ni, ferromagnetic fcc Co (lower in r²SCAN than its usual form) and orthorhombic S₈.", "The relaxed crystal is itself among the listed phases, one built by analogy with a form of Co₈FeS₈.", "The magnetic order is undecided, since the lowest states are too close to rank with confidence. DFT often gives a metal weak moments that the real one lacks, so this one's may not be real."]}, "run_times": {"relaxation_and_ground_state": ["The learned potential PET-OMat, first guess at the structure, which DFT may not use (17 atoms): 8 s on 4 vCPUs (AMD EPYC).", "r²SCAN single point, 8 runs (17 atoms): from 7 s (4×4×4 k-mesh, spin-polarised) to 37 s (6×6×6 k-mesh, spin-polarised, light settings) on 4 vCPUs (AMD EPYC), summing to 2.5 min.", "r²SCAN single point, 23 runs (spin-polarised): from 14 s to 58 s (both of those: 17 atoms, 6×6×6 k-mesh, light settings) on 16 vCPUs (AMD EPYC), summing to 10 min.", "r²SCAN relaxation, 7 runs (17 atoms, spin-polarised): from 8 s (6×6×6 k-mesh, 5 steps) to 38 s (5×5×5 k-mesh, 7 steps) on 16 vCPUs (AMD EPYC), summing to 2.7 min.", "r²SCAN single point with band energies (17 atoms, 7×7×7 k-mesh, bands at 106 k-points, spin-polarised): 42 s on 16 vCPUs (AMD EPYC).", "Together these used 3.9 vCPU-hours."]}}